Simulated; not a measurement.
{"formula": "La2Mg5Ag3", "space_group": "Cmc2_1", "property": "plasma frequency and Fermi velocity", "method": {"name": "r²SCAN", "program": "The DFT code and BoltzTraP2 26.3.1", "known_error": "In our tests on 28 metals, its plasma frequencies missed the measured ones by 13% in the median and were mostly too high, most of all in the magnets Fe and FeSn, at 1.7 and 2.6 times the measured."}, "notes": ["BoltzTraP2 interpolated the bands from 600 irreducible k-points. The sums over the Fermi surface are at 300 K, without spin–orbit coupling. The plasma frequency is Drude's, unscreened. All electrons are taken to have one mean free path λ, which isn't calculated. Correlations that make electrons heavier are left out."], "structure": {"cell": {"a": 4.823, "b": 27.051, "c": 7.38}, "sites": [["La", "4a", 0, 0.0207, 0], ["La", "4a", 0, 0.3245, 0.0705], ["Mg", "4a", 0, 0.1011, 0.3647], ["Mg", "4a", 0, 0.205, 0.8892], ["Mg", "4a", 0, 0.2124, 0.282], ["Mg", "4a", 0, 0.3705, 0.5429], ["Mg", "4a", 0, 0.4447, 0.1814], ["Ag", "4a", 0, 0.11, 0.7452], ["Ag", "4a", 0, 0.2688, 0.5905], ["Ag", "4a", 0, 0.4519, 0.7933]], "relaxed_in": "r²SCAN", "starting_structure": "a calculated one from the Alexandria database"}, "values": {"plasma_frequency_eV": 2.39, "rms_fermi_velocity_1e5_m_per_s": 2.81, "resistivity_times_mean_free_path_1e-16_ohm_m2": 27.4, "lowest_plasma_frequency_eV": 1.76, "highest_plasma_frequency_eV": 3.16, "resistivity_times_mean_free_path_along_best_axis_1e-16_ohm_m2": 17.0, "resistivity_times_mean_free_path_along_worst_axis_1e-16_ohm_m2": 46.1}, "ground_state": {"method": "r²SCAN", "program": "dft", "energy_above_hull_meV_per_atom": 38, "magnetic_order": "none"}, "notes_on_the_results": {"notes": ["The plasma frequency is 3.16 eV along a, 2.00 along c and 1.76 along b, with a root mean square of 2.39. On their own k-mesh, these sums have 0.66 states per eV and atom at the Fermi level.", "The resistivity times λ is 17.0 × 10⁻¹⁶ Ω m² along a, 34.4 along c and 46.1 along b, with a harmonic mean of 27.4."]}, "run_times": {"this_property": ["r²SCAN single point with band energies, 7 runs (20 atoms, 120 k-points): from 36 s (bands at 43 k-points) to 4.4 min (bands at 600 k-points) on 16 vCPUs, summing to 18 min.", "BoltzTraP2, band interpolation and Boltzmann transport, 4 runs (20 atoms, 13 bands): from 3 s (43 irreducible k-points) to 6 s (600 irreducible k-points) on 4 vCPUs (AMD EPYC), summing to 16 s.", "Together these used 4.7 vCPU-hours."]}}